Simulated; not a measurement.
{"formula": "Fr3Lu(PO4)2", "space_group": "P-3m1", "property": "point defect", "of": {"defect": "N on O's site", "site": ["O", "6i", 0.1865, 0.8135, 0.6382]}, "method": {"name": "r²SCAN supercell at one k-point, searched from several starting structures in PBEsol, relaxed in VASP, given its energies by single points in our DFT code, corrected for its size, and set against HSE06's band edges", "program": "VASP 6.6.1 for the supercells' structures, with our DFT code for their energies, our DFT code for the band edges and the permittivity, and pydefect 0.10.1 for the correction", "known_error": "Twenty-four acceptors' levels were 0.26 eV from measured ones on average, and mostly too deep; formation energies were 0.5 eV off for Schottky and Frenkel pairs, nearly all in halides, and a like calculation of neutral oxygen vacancies was 0.8 eV off. All those tests but the oxygen vacancies' had VASP's energies for the supercells, and not our DFT code's. The cells weren't relaxed again in our DFT code, which would usually change the energies only slightly. A capture's relaxation and emission peak are more sensitive to that."}, "notes": ["Charges from +1 to −1 were calculated, in a supercell of 56 atoms whose images lie 10.5 Å apart. There, at one mean-value k-point, away from Γ, VASP relaxed twelve defect structures with PBEsol, and then, with r²SCAN, the best at each charge that the defect held. A relaxation stops, often at its first step in the second functional, once it is predicted to gain under 4 meV more in the first or 8 meV in the second, and that gain is counted. One that runs out of steps may have up to 50 meV left. The size correction (after Kumagai and Oba) uses a static permittivity of 9.5 to 11.4 by axis. Of two sites it is on the one that is lowest at a charge of −1, by 0.44 eV in PBEsol. Its other charges were started only there, and on another site its levels may differ.", "Each charge's spin was chosen at a k-point that splits degenerate levels, and in PBEsol unless another came close there, so a higher one may be the true one. Only the nearest neighbours are listed, so longer bonds may be left out. HSE06 often makes so wide a gap too narrow, by a few tenths of an eV or, in the widest, by over 2 eV, so levels may lie further from one edge or both than is given, and one just inside the true gap may be missed. The edges' error also passes into the formation energies of charged states, and of those with a shallow or localised carrier.", "The remaining notes are on the crystal's structure and ground state.", "Nearly all the compounds of Fr from which the hull is built are copies of like elements' compounds, so a missing competing phase is likelier than usual.", "The gap in r²SCAN is typically 20 to 30% too narrow, by our tests."], "structure": {"cell": {"a": 5.768, "c": 8.76}, "sites": [["Fr", "1a", 0, 0, 0], ["Fr", "2d", "1/3", "2/3", 0.2264], ["Lu", "1b", 0, 0, 0.5], ["P", "2d", "1/3", "2/3", 0.6967], ["O", "2d", "1/3", "2/3", 0.8714], ["O", "6i", 0.1865, 0.8135, 0.6382]], "relaxed_in": "r²SCAN", "starting_structure": "a guess, made by putting other elements into a known structure and scaling its cell"}, "values": {"host_band_gap_eV": 6.08, "stable_charges": [1, 0, -1], "transition_levels": [{"charges": "+1/0", "above_valence_band_eV": 1.52, "below_conduction_band_eV": 4.56}, {"charges": "0/-1", "above_valence_band_eV": 2.76, "below_conduction_band_eV": 3.33}], "formation_energy_with_fermi_level_at_valence_band_top_eV": {"+1": null, "0": 2.26, "-1": 5.02}, "formation_energy_with_fermi_level_in_mid_gap_eV": 1.98, "growth_for_these_energies": {"favours_the_defect": "most", "chemical_potentials_from_elements_at_0_K_eV": {"N": -1.03, "O": -3.9}, "in_equilibrium_with": ["N₂ gas at 1000 K and 1 bar", "solid Fr₃PO₄ (structure by analogy)", "solid Lu₂O₃ from the Materials Project", "solid Fr₂P₃ (structure by analogy)"]}, "unpaired_electrons": {"+1": null, "0": 1, "-1": 0}, "capture_of_a_carrier": {"charge_before": 0, "captures": "electron", "zero_phonon_line_eV": 3.32, "relaxation_energy_eV": null, "mean_phonon_energy_meV": null, "huang_rhys_factor": null, "classical_barrier_to_nonradiative_capture_eV": null, "emission_peak_if_radiative_eV": null, "emission_width_at_300_K_eV": null}}, "ground_state": {"method": "r²SCAN", "program": "our DFT code", "energy_above_hull_meV_per_atom": 0, "magnetic_order": "none"}, "notes_on_the_results": {"notes": ["Aligned by the mean electrostatic potential, HSE06's valence-band top lies 0.81 eV below r²SCAN's, and its conduction-band bottom 0.09 eV above r²SCAN's, whose gap is 5.17 eV with the supercell's settings. These values leave out spin–orbit coupling, which hardly changes the ground state's gap. Unless it is said below, a deep level stays put while those edges move, so its depth changes by that edge's shift.", "The formation energies and levels are from single points in our DFT code with r²SCAN, at the same k-point, on the structures that VASP relaxed: the perfect cell's and the defect's at charges of +1, 0 and −1. The elements' energies are our DFT code's too, as the chemical potentials are. The structures, the spins, the orbitals that decide which states count and the relaxation that follows a capture are VASP's. So are r²SCAN's own gap and band edges above.", "At a charge of −1, it has 1 P at 1.57 Å and 1 Lu at 2.14 Å, where O had 1 P at 1.55 Å and 1 Lu at 2.22 Å. At a charge of 0, with one unpaired electron and 72% of the atoms' spin on one N, it has 1 P at 1.62 Å and 1 Lu at 2.29 Å, where O had 1 P at 1.55 Å and 1 Lu at 2.22 Å. At a charge of +1, with two unpaired electrons and 70% of the atoms' spin on one N, it has 1 P at 1.69 Å and 1 Lu at 2.43 Å, where O had 1 P at 1.55 Å and 1 Lu at 2.22 Å.", "At a charge of 0 the defect can capture an electron from the conduction-band bottom, which frees 3.32 eV. The energy that the atoms then give to phonons is too sensitive to the small forces that were left on the initial structure, so it isn't given, and nor is what follows from it. Any error in HSE06's gap passes into these energies.", "N₂ and O₂ are taken as no richer than at 1000 K and 1 bar, and all else is at 0 K. With the Fermi level less than 1.06 eV below the conduction-band bottom its energy is below zero, so it would form until it had pushed the Fermi level back.", "With two or more holes, this defect may have a lower structure than the search found, since the atoms around it can then bond or move in more ways than were tried. So the values that this is likeliest to change aren't given, and the others are for the structures that were found."]}, "run_times": {"this_property": ["Our DFT code, r²SCAN single point, 5 runs: from 12 s (14 atoms, 48 k-points) to 7.0 min (56 atoms, 1 k-point, spin-polarised, charged cell) on 4 vCPUs (Intel Xeon), summing to 16 min.", "Our DFT code, HSE06 single point with band energies (14 atoms, 36 k-points, bands at 2 k-points): 2.6 min on 16 vCPUs (Intel Xeon).", "Our DFT code, r²SCAN single point with band energies (14 atoms, 100 k-points, bands at 4 k-points): 16 s on 4 vCPUs (Intel Xeon).", "Our DFT code, r²SCAN DFPT Γ-point phonons, permittivity and Born charges with their ground state (14 atoms, 48 k-points, 4×4×4 k-mesh for the field's response in a reduced basis): 3.2 min on 16 vCPUs (AMD EPYC).", "pydefect, finite-size charge corrections, 13 runs: 2 to 4 s each on 4 vCPUs, summing to 30 s.", "Its runs, timed or not, include those on the perfect crystal, and any on an element, but not those behind its hull of competing phases."]}}